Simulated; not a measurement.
{"formula": "Ca2(SO4)2·H2O", "space_group": "C2", "property": "spin–orbit splittings at the band edges", "method": {"name": "r²SCAN with spin–orbit coupling", "program": "dft", "known_error": "In our tests on 11 semiconductors with no atom heavier than tellurium, r²SCAN's split-off energies were typically 5% under the measured ones (in Carrier and Wei, arXiv:cond-mat/0403409), while its gaps are usually too narrow, and its spin splittings have had only one test against measurement (Sakano et al., arXiv:1205.3005)."}, "notes": ["The bands, and so the gap, were made self-consistent with spin–orbit coupling, with no atom moved.", "Coordinates of k are in the reciprocal axes of the conventional cell.", "The remaining notes are on the crystal's structure and ground state.", "The gap in r²SCAN is typically 20 to 30% too narrow, by our tests."], "caution": "The crystal's structure or ground state is in some doubt; see the notes after the results.", "structure": {"cell": {"a": 17.414, "b": 6.92, "c": 12.015, "beta": 133.45}, "sites": [["Ca", "2a", 0, 0, 0], ["Ca", "2b", 0, 0.5064, 0.5], ["Ca", "4c", 0.1623, 0.1624, 0.4455], ["Ca", "4c", 0.1644, 0.7091, 0.9285], ["H", "4c", 0.0285, 0.4258, 0.085], ["H", "4c", 0.1753, 0.0158, 0.7008], ["H", "4c", 0.2363, 0.8765, 0.6838], ["S", "4c", 0.0795, 0.6703, 0.3047], ["S", "4c", 0.0862, 0.1908, 0.8098], ["S", "4c", 0.2472, 0.5054, 0.7465], ["O", "2a", 0, 0.3419, 0], ["O", "4c", 0.0128, 0.1099, 0.8198], ["O", "4c", 0.0089, 0.7161, 0.139], ["O", "4c", 0.0113, 0.6754, 0.3375], ["O", "4c", 0.0219, 0.2452, 0.6484], ["O", "4c", 0.128, 0.4794, 0.3361], ["O", "4c", 0.1475, 0.3554, 0.9151], ["O", "4c", 0.1924, -0.009, 0.6408], ["O", "4c", 0.1658, 0.0406, 0.8569], ["O", "4c", 0.1653, 0.8145, 0.4003], ["O", "4c", 0.1704, 0.3894, 0.6066], ["O", "4c", 0.1876, 0.1273, 0.2629], ["O", "4c", 0.179, 0.8811, 0.116], ["O", "4c", 0.1835, 0.6282, 0.7586]], "relaxed_in": "r²SCAN", "starting_structure": "a measured one from the Crystallography Open Database"}, "values": {"r²SCAN_gap_without_the_coupling_eV": 6.67, "r²SCAN_gap_with_the_coupling_eV": 6.67, "valence_top_at": "near k = (0, 0.39, 0)", "conduction_bottom_at": "Γ", "valence_spin_splitting_meV": 2, "conduction_spin_splitting_meV": 0, "conduction_spin_splitting_coefficient_α_eV_Å": "under 0.05"}, "ground_state": {"method": "r²SCAN", "program": "dft", "energy_above_hull_meV_per_atom": 9, "magnetic_order": "none"}, "notes_on_the_results": {"notes": ["Without the coupling, neither edge is a threefold level that lies clear of the other bands, so no split-off energy is given.", "Spins at the valence edge: the band's two branches lie 2.0 meV apart. The edge is a valley away from the k-points at which time reversal makes them meet, so it has no linear coefficient.", "Spins at the conduction edge: the band's two branches lie within 1 meV of each other. Near Γ they have no splitting that is linear in k, or one with a coefficient under 0.05 eV Å.", "The remaining notes are on the crystal's structure and ground state.", "The crystal's relaxation moved far from the starting structure."]}, "run_times": {"this_property": ["r²SCAN+SOC single point with band energies (45 atoms, 24 k-points, with a search for the band edges over many further k-points): 3.5 min on 16 vCPUs (AMD EPYC)."]}}